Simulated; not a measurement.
{"formula": "LaAsO3", "space_group": "R-3m", "property": "effective masses", "method": {"name": "r²SCAN+rVV10 without spin–orbit coupling or phonons, as the bare bands' conductivity masses, averaged over each edge's carriers at 300 K", "program": "The DFT code and BoltzTraP2 26.3.1", "known_error": "We have no test on bands as narrow as its holes', whose masses depend strongly on the functional, and whose real carriers often hop as small polarons, while in our tests the electrons' masses of 12 semiconductors were 8% off HSE06's."}, "notes": ["A carrier's mass is the harmonic mean over directions.", "The distance to the next band is the least at one k-point, among the states within 0.1 eV of the edge.", "Coordinates of k are in the reciprocal axes of the conventional cell.", "The remaining notes are on the crystal's structure and ground state.", "The gap in r²SCAN+rVV10 is typically 20 to 30% too narrow, by our tests."], "caution": "The crystal's structure or ground state is in some doubt; see the notes after the results.", "values": {"electron_mass_mₑ": 0.94, "electron_masses_by_direction_mₑ": {"in the ab plane": 1.0, "along c": 0.79}, "electron_density_of_states_mass_mₑ": 0.89, "effective_density_of_conduction_states_at_300_K_per_cm3": 2.1e+19, "conduction_bottom_at": "zone-boundary point k = (0, 0, 1.5)", "distance_to_the_next_conduction_band_eV": 0.91, "hole_mass_mₑ": 5.4, "hole_masses_by_direction_mₑ": {"in the ab plane": 5.9, "along c": 4.6}, "hole_density_of_states_mass_mₑ": 15, "effective_density_of_valence_states_at_300_K_per_cm3": 1.4e+21, "valence_top_at": "near k = (0.24, 0.21, 0.06)", "distance_to_the_next_valence_band_eV": 0.01}, "structure": {"cell": {"a": 6.353, "c": 16.141}, "sites": [["La", "6c", 0, 0, 0.1259], ["As", "6c", 0, 0, 0.3156], ["O", "18h", 0.1363, 0.8637, 0.7446]], "relaxed_in": "r²SCAN+rVV10", "starting_structure": "a calculated one from the Alexandria database"}, "ground_state": {"method": "r²SCAN+rVV10", "program": "dft", "energy_above_hull_meV_per_atom": 205, "magnetic_order": "none"}, "notes_on_the_results": {"notes": ["The remaining notes are on the crystal's structure and ground state.", "The crystal lies 205 meV per atom above another structure of this formula, one from the Materials Project in space group P2_1/m."]}, "run_times": {"this_property": ["r²SCAN+rVV10 single point with band energies, 2 runs (10 atoms, 4×4×4 k-mesh): 10 s (bands at 1 k-point) and 14 s (bands at 44 k-points) on 4 vCPUs (Intel Xeon).", "r²SCAN+rVV10 single point with band energies, 4 runs (10 atoms, 4×4×4 k-mesh): from 8 s to 18 s (both of those: bands at 320 k-points) on 16 vCPUs (Intel Xeon), summing to 53 s.", "BoltzTraP2, band interpolation and Boltzmann transport (10 atoms, 4 bands, 539 irreducible k-points): 9 s on 4 vCPUs (AMD EPYC).", "Together these used 16 vCPU-minutes."]}}